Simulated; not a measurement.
{"formula": "TbCu4In", "space_group": "F-43m", "property": "optical response and colour of a metal", "method": {"name": "r²SCAN", "program": "our DFT code", "known_error": "In our tests on 21 metals, its reflectance near 633 nm missed the measured one by 4 percentage points in the median, but by 19 to 28 in copper, TiN and AuAl₂, and in an earlier test by 38 in VN."}, "notes": ["The spectrum is that of independent particles, without local fields or spin–orbit coupling. The free electrons' damping isn't calculated, but taken as 0.1 eV. The transitions between bands are smeared by 0.1 eV, and their lifetimes, which would smooth peaks and dips, are left out.", "A reflectance is a flat surface's at normal incidence, and the colour is that of its mirror reflection in daylight. They and ε are means over polarisations. The film is free-standing and has that mean ε, and the sunlight is AM1.5G. The sphere is far smaller than the wavelength, and a value for a range is a mean over photon energy.", "r²SCAN puts the filled d bands of Cu too high, so any transitions from them begin too low, in a true metal by some tenths of an eV. The 4f electrons of Tb are held in the core, so every transition from or to them is missing.", "The remaining notes are on the crystal's structure and ground state.", "Tb is calculated as trivalent, with its 4f electrons held in the core, so their moment and levels are left out. Its PAW file is pslibrary's, regenerated with an added f projector that was set by agreement with VASP."], "caution": "Some of these results are doubtful; see the notes after them.", "values": {"unscreened_plasma_energy_of_free_electrons_eV": null, "lowest_plasmon_eV": null, "interband_onset_eV": 0.63, "reflectance_percent": {"450 nm": 62, "550 nm": 70, "633 nm": 73, "650 nm": 73}, "permittivity_at_633_nm": {"ε1": -19, "ε2": 39}, "interband_ε2": {"0.5 eV": 0.05, "0.75 eV": 5.7, "1 eV": 37, "1.25 eV": 58, "1.5 eV": 86, "2 eV": 35, "3 eV": 12, "5 eV": 7.8}, "plasmonic_quality_−ε1/ε2_at_633_nm": 0.48, "colour_CIELAB": {"L*": 87, "a*": -1, "b*": 5, "C*": 5}, "sunlight_absorbed_by_an_opaque_piece_percent": 33, "daylight_through_a_10_nm_film_percent": 13, "absorption_of_a_small_sphere_in_water_um2_per_um3": {"400 to 700 nm": 12, "700 to 1350 nm": 1.6}, "mean_interband_ε2_from_800_to_2500_nm": 39}, "structure": {"cell": {"a": 7.178}, "sites": [["Tb", "4a", 0, 0, 0], ["Cu", "16e", 0.6245, 0.6245, 0.6245], ["In", "4c", 0.25, 0.25, 0.25]], "relaxed_in": "r²SCAN", "starting_structure": "a calculated one from the Materials Project"}, "ground_state": {"method": "r²SCAN", "program": "our DFT code", "energy_above_hull_meV_per_atom": 0, "magnetic_order_without_4f_moments": "none"}, "notes_on_the_results": {"notes": ["In this method it is a semimetal, whose few free carriers depend on how the Fermi level is smeared. Their plasma energy comes out about 1.0 eV, which is too rough to count as a value, and the plasmon gets none either.", "Up to 8 eV, the mean ε₂ of the transitions between bands has a local peak of 95 at 1.4 eV. It first reaches 1 at 0.63 eV.", "The absorption of a small sphere of it in water has no strong, clear peak between 0.5 and 5 eV, but rises to 67 μm² per μm³ by 5 eV. The sphere's plasmon needs ε₁ near −3.5 and a small ε₂."]}, "run_times": {"this_property": ["Our DFT code, r²SCAN single point with independent-particle optics (6 atoms, 9×9×9 k-mesh, 34 empty bands): 4.6 min on 4 vCPUs (AMD EPYC)."]}}